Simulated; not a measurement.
{"formula": "Sr3Ca4Zn", "space_group": "P4/mmm", "property": "magnetic ground state among collinear orders", "method": {"name": "r²SCAN", "program": "dft", "known_error": "On metals with no moment on V to Ni or in an f shell in our tests, it told rightly whether a magnet has a net moment or is an antiferromagnet in 4 of 7, gave moments to 7 of 18 that have no magnetic order, and made weak magnets' moments several times too large. Its competing phases and elements may have used any of our builds. Put on one zero, their energies agreed within 0.13 meV per atom in nine of ten, but about one magnetic run in fifty ended in another state."}, "notes": ["The moments are spins alone, and a site's is that within a sphere whose radius is about 0.4 of its atom's shortest bond.", "This is the lowest state found from two collinear starts."], "caution": "Some of these results are doubtful; see the notes after them.", "values": {"magnetic_order": "ferromagnetic", "kind_of_order_is_decided_in_this_method": false, "net_moment_μB_per_formula_unit": 0.52, "magnetisation_T": 0.018, "site_moments_μB": {"Zn": 0.09}, "spin_polarisation_at_fermi_level_percent": -34}, "structure": {"cell": {"a": 3.897, "c": 22.437}, "sites": [["Sr", "1a", 0, 0, 0], ["Sr", "2g", 0, 0, 0.2813], ["Ca", "2h", 0.5, 0.5, 0.1405], ["Ca", "2h", 0.5, 0.5, 0.4232], ["Zn", "1b", 0, 0, 0.5]], "relaxed_in": "r²SCAN", "starting_structure": "a calculated one from the Alexandria database"}, "ground_state": {"method": "r²SCAN", "program": "dft", "energy_above_hull_meV_per_atom": 41}, "notes_on_the_results": {"notes": ["The polarisation is averaged over about 0.1 eV, and is negative since it favours the minority spin.", "The magnetic order is undecided, since no order with opposed spins was tried. The values are for parallel spins. DFT often gives a metal weak moments that the real one lacks, so this one's may not be real."]}}